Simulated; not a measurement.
{"formula": "YPuO4", "space_group": "P4/mmm", "property": "relaxed structure and formation energy", "method": {"name": "r²SCAN", "program": "dft", "known_error": "On compounds of Pa to Cm in our tests, with or without rVV10, it missed over 50 measured formation enthalpies by 0.07 to 0.08 eV per atom and 147 volumes by 2.2% on average."}, "notes": ["A learned potential took the relaxation's first steps, and DFT finished it. No distortion of lower symmetry was looked for, except any that an order of spins or orbitals brings, so the crystal may be unstable against one.", "The values with spin–orbit coupling rest on a further run, with no atom moved and the spins started along c. All the others leave it out. With Pa to Cm we haven't tested the coupling's effect on the formation energy against measurement, and it can differ much between functionals and between programs.", "The hull is built from a list of measured and predicted phases of these elements, in the same method. Most of those were relaxed by a learned potential and then loosely by DFT, which in a few left the potential's cell as it was.", "In our tests the cohesive energies of 22 transition metals missed by 0.4 eV per atom on average, and a compound carries its elements' errors in proportion.", "In our tests the cohesive energies of Th to Cm missed by up to 1 eV per atom.", "The density takes Pu's mass number as 244.", "A partly filled 5f shell has several states in r²SCAN, and a calculation can end in one that is up to 0.1 eV per atom above the lowest, with another gap and another ranking of the magnetic orders.", "The moments on plutonium are the spins alone, without the orbital moment, which opposes the spin and is usually as large or larger. The real moments on plutonium, and their order, may be quite different, or they may vanish.", "Plutonium has no stable isotope, so this crystal is radioactive.", "r²SCAN can choose the wrong magnetic order, or give one to a crystal that really has none."], "caution": "Some of these results are doubtful; see the notes after them.", "structure": {"cell": {"a": 3.746, "c": 5.338}, "sites": [["Y", "1a", 0, 0, 0], ["Pu", "1d", 0.5, 0.5, 0.5], ["O", "4i", 0, 0.5, 0.2621]], "relaxed_in": "r²SCAN", "before_relaxation": {"source": "a calculated one, made by putting other elements into a structure from the Materials Project or the Crystallography Open Database and relaxing it with the learned potential PET-OMat", "space_group": "P4/mmm", "cell": {"a": 3.768, "c": 5.351}, "sites": [["Y", "1a", 0, 0, 0], ["Pu", "1d", 0.5, 0.5, 0.5], ["O", "4i", 0, 0.5, 0.2617]]}}, "values": {"formation_energy_eV_per_atom": -3.48, "energy_above_hull_meV_per_atom": 39, "cohesive_energy_eV_per_atom": 6.6, "band_gap_eV": 0.58, "gap_is_direct": false, "least_direct_gap_eV": 0.76, "density_g_per_cm3": 8.8, "volume_Å3_per_atom": 12.49, "magnetic_order": "ferromagnetic", "kind_of_order_is_decided_in_this_method": false, "net_moment_μB_per_formula_unit": 3.0, "formation_energy_with_spin_orbit_eV_per_atom": -3.527, "band_gap_with_spin_orbit_eV": 0.51, "dimensions_of_bonding": 3, "is_polar": false, "nearest_neighbours_Å": {"Pu–O": 2.26, "Y–O": 2.34}, "neighbours": {"Y": "8 O at 2.34 Å [YO₈ cube]", "Pu": "8 O at 2.26 Å [PuO₈ cube]", "O": "2 Pu at 2.26 Å and 2 Y at 2.34 Å"}, "shortest_distances_of_other_pairs_Å": {"Y–Y": 3.75, "Pu–Pu": 3.75, "Y–Pu": 3.76}, "lowest_mixture_of_other_formulas": [{"formula": "Y2Pu3O10", "space_group": "C2/m", "share_of_atoms": 0.781, "formation_energy_eV_per_atom": -3.512, "structure_is_by_analogy": true}, {"formula": "Y6PuO12", "space_group": "R-3", "share_of_atoms": 0.198, "formation_energy_eV_per_atom": -3.687, "structure_is_by_analogy": true}, {"formula": "O2", "space_group": "C2/m", "share_of_atoms": 0.021, "formation_energy_eV_per_atom": -0.028, "structure_is_from": "the Materials Project"}], "energy_above_that_mixture_meV_per_atom": -6}, "notes_on_the_results": {"notes": ["Through its 8 O, Y shares edges with 4 Y and 8 Pu. Through its 8 O, Pu shares edges with 8 Y and 4 Pu.", "The formation energy is relative to hcp Y (ferromagnetic in r²SCAN, unlike the real metal; the moments lower that metal by about 40 meV per Y atom), distorted δ-Pu (not its usual form, antiferromagnetic in r²SCAN, unlike the real metal) and O₂ molecules.", "The crystal lies 39 meV per atom above another structure of this formula, one from OQMD in space group R-3m. That structure has a formation energy of −3.519 eV per atom and 12.6 Å³ per atom, and is listed with 6 atoms in its primitive cell. On its own mesh of k-points, that structure's gap is 1.1 eV in r²SCAN (a full calculation may find another magnetic order, and a gap that differs by about 1 eV).", "The relaxed crystal is itself among the listed phases, one built by analogy with a form of YUO₄.", "The magnetic order is undecided, since the lowest states are too close to rank with confidence.", "The gap depends on the order: in r²SCAN and on the same k-points, another state, with opposed spins and no net moment, has a gap that is 0.27 eV wider.", "The band gap is indirect, from R to A. Both edges of the gap belong to the majority spin. The least direct gap within one spin lies at a point near k = (0.45, 0.45, 0). r²SCAN puts the filled 5f levels of plutonium too high and the empty ones too low, so the real gap may be much wider than r²SCAN's, as it was by 1.5 to 2 eV in our tests of three dioxides. Here k is in the reciprocal axes of the conventional cell.", "Spin–orbit coupling changes the gap by at most a third, and on average narrows the direct gaps by under a third of the least one, so the bands are taken not to be inverted by it."]}, "run_times": {"relaxation_and_ground_state": ["r²SCAN single point, 12 runs: from 4 s (6 atoms, 256 k-points, light settings) to 32 s (6 atoms, 490 k-points, spin-polarised) on 4 vCPUs, summing to 2.7 min.", "r²SCAN single point, 7 runs (spin-polarised, light settings): from 5 s (12 atoms, 128 k-points) to 30 s (24 atoms, 64 k-points) on 16 vCPUs (Intel Xeon), summing to 1.8 min.", "r²SCAN relaxation (6 atoms, 256 k-points, spin-polarised, 6 steps): 22 s on 4 vCPUs (AMD EPYC).", "r²SCAN single point with band energies, 4 runs (6 atoms, spin-polarised): from 20 s (150 k-points, bands at 17 k-points) to 53 s (512 k-points, bands at 157 k-points) on 4 vCPUs (Intel Xeon), summing to 2.4 min.", "r²SCAN+SOC single point with band energies (6 atoms, 150 k-points, bands at 17 k-points): 94 s on 4 vCPUs (Intel Xeon).", "r²SCAN+SOC single point with band energies (6 atoms, 150 k-points, with a search for the band edges over many further k-points): 29 s on 16 vCPUs (Intel Xeon).", "Together these used 65 vCPU-minutes."]}}